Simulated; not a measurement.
{"formula": "SrPtO3", "space_group": "Cmcm", "property": "refractive index and optical absorption", "method": {"name": "r²SCAN by independent particles, moved to HSE06's gap, without excitons, local fields, phonons or spin–orbit coupling", "program": "dft", "known_error": "In our tests on 54 crystals with direct gaps over 1.2 eV, it missed the refractive index measured below the gap by 3% on average, while Abbe numbers were about a quarter too high, and absorption near the edge was often only half the measured."}, "notes": ["If p, d or f levels of Pt form a band edge, spin–orbit coupling mixes them, which can brighten a weak or forbidden transition, though not one that parity forbids, and can shrink the spread between polarisations.", "If this gap lies between the filled and the empty d levels of Pt, excitations within that shell can absorb light far below it.", "The onsets share the error of HSE06's gap. We have no test on such crystals, and in our tests on nine compounds of Pd, Pt or Ir without moments, none an oxide, fluoride or chloride, HSE06 missed the measured gap by 0.3 eV on average, either way.", "Coordinates of k are in the reciprocal axes of the conventional cell.", "The remaining notes are on the crystal's structure and ground state.", "In our tests on compounds of Rh, Ir, Pd, Pt or Au with oxygen or a halogen, the gap in r²SCAN was typically 30 to 50% narrower than HSE06's, which may itself be too wide."], "caution": "Some of these results are doubtful; see the notes after them.", "values": {"refractive_index_at_long_wavelengths": 2.41, "electronic_permittivity": 5.79, "refractive_index_at_589_nm": 2.53, "refractive_index_at_589_nm_by_polarisation": {"along a": 2.58, "along b": 2.32, "along c": 2.68}, "birefringence_at_long_wavelengths": 0.272, "birefringence_at_589_nm": 0.358, "abbe_number": 13, "onset_of_direct_absorption_at_1_per_μm_eV": 2.95, "onset_above_band_gap_eV": 0.14, "onset_of_direct_absorption_at_10_per_μm_eV": 3.66, "direct_absorption_at_589_nm_per_μm": 0, "efficiency_of_an_ideal_solar_cell_0.5_μm_thick_by_direct_absorption_percent": 5.1}, "structure": {"cell": {"a": 3.206, "b": 10.28, "c": 7.56}, "sites": [["Sr", "4c", 0, 0.2483, 0.25], ["Pt", "4a", 0, 0, 0], ["O", "4c", 0, 0.9275, 0.25], ["O", "8f", 0, 0.3786, 0.5436]], "relaxed_in": "r²SCAN", "starting_structure": "a calculated one from the Open Quantum Materials Database"}, "ground_state": {"method": "r²SCAN", "program": "dft", "energy_above_hull_meV_per_atom": 0, "magnetic_order": "none"}, "notes_on_the_results": {"notes": ["Every transition is moved up by 1.40 eV, which makes the least direct gap 2.82 eV, as in HSE06. That is also its band gap, to within 0.02 eV.", "The transition across r²SCAN's least direct gap, at a point near k = (0.41, 1, 0), is forbidden or nearly so: its Kane energy 2|p|²/m is under 0.01 eV. The first transition at that point whose mean Kane energy is 1 eV or more lies 2.45 eV higher.", "Some polarisation reaches 1 per μm at 2.89 eV, and at 3.14 eV all of them do, a spread of 0.25 eV. By axis, it is first reached at 2.89 eV along a, 2.95 eV along b and 3.14 eV along c.", "Up to 10 eV, the mean ε₂, smoothed, has peaks of 5.1 at 3.9 eV, 6.8 at 4.8 eV and 11 at 6.2 eV.", "Sunlight (AM1.5G) offers 3.1 mA/cm² above the band gap of 2.81 eV, of which a film 500 nm thick on a mirror, with no reflection at its front, absorbs 2.2. With only the radiative loss of a perfect absorber with that gap, a film's efficiency would be 5.1%.", "Spin–orbit coupling, which is left out, widens the least direct gap by 0.05 eV, and may move the onsets by as much."]}, "run_times": {"this_property": ["HSE06 single point with band energies (10 atoms, 144 k-points, bands at 5 k-points): 31 s on 16 vCPUs (AMD EPYC).", "r²SCAN single point with independent-particle optics, 2 runs (10 atoms, 144 k-points): 13 s (1 k-point for the optics, 34 empty bands) and 2.2 min (49 empty bands) on 4 vCPUs (AMD EPYC).", "Together these used 18 vCPU-minutes."]}}